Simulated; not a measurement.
{"formula": "Na7BiO6", "space_group": "C2/m", "property": "spin–orbit splittings at the band edges", "method": {"name": "r²SCAN with spin–orbit coupling", "program": "dft", "known_error": "In our tests on 11 semiconductors with no atom heavier than tellurium, r²SCAN's split-off energies were typically 5% under the measured ones (in Carrier and Wei, arXiv:cond-mat/0403409), while its gaps are usually too narrow, and its spin splittings have had only one test against measurement (Sakano et al., arXiv:1205.3005)."}, "notes": ["The bands, and so the gap, were made self-consistent with spin–orbit coupling, with no atom moved.", "The crystal has an inversion, which with time reversal keeps every level twofold, so no band's spins are split.", "Coordinates of k are in the reciprocal axes of the conventional cell.", "The remaining notes are on the crystal's structure and ground state.", "The gap in r²SCAN is typically 20 to 30% too narrow, by our tests."], "structure": {"cell": {"a": 11.328, "b": 6.496, "c": 6.102, "beta": 120.94}, "sites": [["Na", "2a", 0, 0, 0], ["Na", "4i", 0.2344, 0, 0.9682], ["Na", "8j", 0.134, 0.2563, 0.5334], ["Bi", "2b", 0, 0.5, 0], ["O", "4i", 0.2986, 0, 0.6517], ["O", "8j", 0.0731, 0.2679, 0.8478]], "relaxed_in": "r²SCAN", "starting_structure": "a guess, made by putting other elements into another crystal's structure, and relaxing or resizing it with learned potentials"}, "values": {"r²SCAN_gap_without_the_coupling_eV": 1.75, "r²SCAN_gap_with_the_coupling_eV": 1.78, "valence_top_at": "zone-boundary point k = (1, 0, 0)", "conduction_bottom_at": "Γ", "valence_spin_splitting_meV": 0, "valence_spin_splitting_coefficient_α_eV_Å": 0, "conduction_spin_splitting_meV": 0, "conduction_spin_splitting_coefficient_α_eV_Å": 0}, "ground_state": {"method": "r²SCAN", "program": "dft", "energy_above_hull_meV_per_atom": 15, "magnetic_order": "none"}, "notes_on_the_results": {"notes": ["Without the coupling, neither edge is a threefold level that lies clear of the other bands, so no split-off energy is given.", "The remaining notes are on the crystal's structure and ground state.", "The crystal's relaxation began in space group P1 with 14 atoms in the primitive cell, and ended within 0.03 Å of the higher symmetry of space group C2/m."]}, "run_times": {"this_property": ["r²SCAN+SOC single point with band energies (14 atoms, 48 k-points, with a search for the band edges over many further k-points): 18 s on 16 vCPUs (Intel Xeon)."]}}